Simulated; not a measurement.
{"formula": "SrPtGa4", "space_group": "Cmcm", "property": "electric field gradients and quadrupole couplings", "method": {"name": "r²SCAN", "program": "dft", "known_error": "These runs use's own PAW data, which differ from the ground state's."}, "notes": ["The gradients are for atoms at rest. Vzz is the tensor's principal value of largest size. A coupling is the size of eQVzz/h, for the isotope's tabulated quadrupole moment Q (Stone, IAEA, INDC(NDS)-0833, 2021). A site's number counts its element's sites in the structure's order.", "Spin–orbit coupling is left out, which can move the gradients at and beside Pt. In our tests it moved some heavy elements' by next to nothing, and Bi's in Bi₂Se₃ by over half.", "We haven't compared a gradient at Pt with measurement, so the known error doesn't cover it."], "caution": "Some of these results are doubtful; see the notes after them.", "values": {"sites": {"Sr": {"Vzz_1e21_V_per_m2": 3.97, "asymmetry": 0.02, "isotope": "87Sr", "quadrupole_coupling_size_MHz": 29.3, "highest_NQR_line_MHz": 4.88}, "Pt": {"Vzz_1e21_V_per_m2": 6.22, "asymmetry": 0.48, "Vzz_axis": "along c"}, "Ga1": {"Vzz_1e21_V_per_m2": -5.41, "asymmetry": 0.77, "isotope": "69Ga", "quadrupole_coupling_size_MHz": 22.4, "highest_NQR_line_MHz": 12.2}, "Ga2": {"Vzz_1e21_V_per_m2": -11.3, "asymmetry": 0.05, "isotope": "69Ga", "quadrupole_coupling_size_MHz": 46.8, "highest_NQR_line_MHz": 23.4}, "Ga3": {"Vzz_1e21_V_per_m2": 5.72, "asymmetry": 0.64, "isotope": "69Ga", "quadrupole_coupling_size_MHz": 23.6, "highest_NQR_line_MHz": 12.6}}}, "structure": {"cell": {"a": 4.345, "b": 16.029, "c": 6.758}, "sites": [["Sr", "4c", 0, 0.3775, 0.25], ["Pt", "4c", 0, 0.7195, 0.25], ["Ga", "4a", 0, 0, 0], ["Ga", "4c", 0, 0.5656, 0.25], ["Ga", "8f", 0, 0.1834, 0.0526]], "relaxed_in": "r²SCAN", "starting_structure": "a calculated one from the Alexandria database"}, "ground_state": {"method": "r²SCAN", "program": "dft", "energy_above_hull_meV_per_atom": 79, "magnetic_order": "none"}, "notes_on_the_results": {"notes": ["At Pt, a coarser mesh of k-points changes the gradient by 11%.", "By Löwdin's projections in the DFT code, Pt's d orbitals hold 8.95 electrons, and dxy + dx²−y² − (dxz + dyz)/2 − dz² is −0.02, with z along the axis of Vzz. These counts move charge from anions to cations, so they compare only between sites with like neighbours, and to about 0.03 electron. A positive imbalance makes Vzz more positive, but uneven p orbitals, which aren't counted, often outweigh it.", "The gradient at Pt is what is left of large parts that cancel.", "At Sr, Ga1, Ga2 and Ga3, a coarser mesh of k-points may change the gradient by up to a quarter, or by 0.04 × 10²¹ V/m² where it is small."]}, "run_times": {"this_property": ["r²SCAN single point with electric field gradients (12 atoms, 800 k-points): 2.1 min on 4 vCPUs (Intel Xeon).", "r²SCAN single point with electric field gradients on a coarser k-mesh as a check (12 atoms, 360 k-points): 63 s on 4 vCPUs (Intel Xeon).", "r²SCAN single point (12 atoms, 360 k-points): 51 s on 4 vCPUs (AMD EPYC).", "Together these used 16 vCPU-minutes."]}}